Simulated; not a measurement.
{"formula": "LuCuO2", "space_group": "P6_3/mmc", "property": "Seebeck coefficient against doping and temperature", "of": {"carriers": "holes"}, "method": {"name": "Boltzmann equation at a constant relaxation time, on r²SCAN's bands with spin–orbit coupling", "program": "Our DFT code and BoltzTraP2 26.3.1", "known_error": "In our only tests with gaps over 1 eV in r²SCAN, on three oxides and TiCoSb, whose gaps reach 2.2 eV, it fell short of all 14 measured coefficients, typically by a third. Our checks add no k-points between the lines that a note describes, so a value can occasionally be off by several times what they show, above all where many bands cross near an edge, as in a supercell."}, "notes": ["Each mass is that of one parabolic band with as many holes and the same conductivity or Seebeck coefficient.", "The values without an axis are for grains of all orientations side by side.", "While one sign of carrier conducts, the coefficient depends on how the relaxation time changes with energy, and not on its length. The second set of values has scattering in proportion to the density of states, which in doped crystals missed measurements by more, nearly always falling short, and sometimes had the wrong sign.", "Doping only moves the Fermi level in the static crystal's bands, which is crude at 10²¹ per cm³. Phonon drag and polarons are left out, and whether the crystal can be so doped or so heated isn't calculated.", "The remaining notes are on the crystal's structure and ground state.", "r²SCAN binds monovalent Cu in oxides too weakly against divalent Cu and the metal, by about 0.1 eV for each Cu atom in our test against measurement. So it makes Cu₂O unstable against CuO and Cu, though the real one is stable.", "r²SCAN puts Cu's and Ag's filled d levels too high, so such a compound's gap is typically 0.8 to 1.5 eV too narrow, and can close."], "caution": "Some of these results are doubtful; see the notes after them.", "structure": {"cell": {"a": 3.427, "c": 11.379}, "sites": [["Lu", "2a", 0, 0, 0], ["Cu", "2c", "1/3", "2/3", 0.25], ["O", "4f", "1/3", "2/3", 0.0905]], "relaxed_in": "r²SCAN", "starting_structure": "a calculated one from the Alexandria database"}, "values": {"net_doping_per_cm3": [1e+18, 1e+19, 1e+20, 1e+21], "seebeck_coefficient_microvolt_per_K": {"300 K": [823, 625, 426, 225], "600 K": [864, 665, 467, 266], "900 K": [886, 688, 489, 289]}, "seebeck_coefficient_with_scattering_by_density_of_states_microvolt_per_K": {"300 K": [834, 636, 437, 238], "600 K": [873, 674, 476, 275], "900 K": [885, 687, 488, 287]}, "seebeck_coefficient_by_axis_microvolt_per_K": {"a": {"300 K": [823, 625, 426, 225], "600 K": [862, 663, 464, 264], "900 K": [880, 682, 483, 283]}, "c": {"300 K": [null, null, null, null], "600 K": [null, null, null, 292], "900 K": [937, 739, 540, 343]}}, "conductivity_over_relaxation_time_1e18_per_ohm_m_s": {"300 K": [0.0082, 0.082, 0.82, 8.4], "600 K": [0.0083, 0.083, 0.83, 8.4], "900 K": [0.0079, 0.079, 0.79, 7.9]}, "conductivity_over_relaxation_time_by_axis_1e18_per_ohm_m_s": {"a": {"300 K": [0.011, 0.11, 1.1, 12], "600 K": [0.011, 0.11, 1.1, 11], "900 K": [0.011, 0.11, 1.1, 11]}, "c": {"300 K": [null, null, null, null], "600 K": [null, null, null, 2.2], "900 K": [0.0025, 0.025, 0.25, 2.5]}}, "fermi_level_below_the_valence_band_top_eV": {"300 K": [-0.19, -0.13, -0.07, 0.0], "600 K": [-0.42, -0.3, -0.18, -0.05], "900 K": [-0.66, -0.48, -0.3, -0.11]}, "conductivity_mass_in_electron_masses": {"300 K": [3.4, 3.4, 3.4, 3.4], "600 K": [3.4, 3.4, 3.4, 3.4], "900 K": [3.6, 3.6, 3.6, 3.6]}, "seebeck_mass_in_electron_masses": {"300 K": [13, 13, 13, 12], "600 K": [8.8, 8.8, 8.8, 8.4], "900 K": [7.0, 7.0, 6.9, 6.7]}, "highest_power_factor_over_relaxation_time_1e10_W_per_m_K2_s": {"300 K": 42, "600 K": 59, "900 K": 66}, "doping_at_that_power_factor_per_cm3": {"300 K": 1e+21, "600 K": 1e+21, "900 K": 1e+21}, "seebeck_coefficient_at_that_power_factor_microvolt_per_K": {"300 K": 225, "600 K": 266, "900 K": 289}, "gap_of_these_bands_eV": 2.73}, "ground_state": {"method": "r²SCAN", "program": "our DFT code", "energy_above_hull_meV_per_atom": 31, "magnetic_order": "none"}, "notes_on_the_results": {"notes": ["The bands have a gap of 2.73 eV, against a gap of 2.76 eV without spin–orbit coupling.", "Within 0.3 eV of their top, the valence bands have maxima at H (2 valleys), at H (2 valleys, 0.03 eV lower), at Γ (one valley, 0.12 eV lower), at Γ (one valley, 0.20 eV lower) and further off at other points. Valleys with a barrier of under 15 meV between them count as one. Where two bands cross, the interpolation can make the crossing look like a valley.", "The sums count the calculated bands' states within 1.2 eV of the band edges, with BoltzTraP2's limit on the Fermi function's argument (fd._FD_XMAX) set to 60. For the second set, our script finds the mean squared velocity at each energy in bins of 0.005 meV, on up to eight randomly shifted k-meshes.", "BoltzTraP2 interpolated the bands from 279 k-points that symmetry leaves distinct, and misses further points near the edges by about 1 meV. The crystal's lattice planes lie up to 11.4 Å apart, so each k-point near a band edge was put on a line of 16 across the zone, at right angles to those planes. As a check, the sums were repeated with lines of half as many, and with a Fourier series that is smoother from one line to the next, each time with other random shifts. That changes the given tables of Seebeck coefficients and conductivities by 5% or less, with a coefficient's size taken as at least 86 μV/K and at most 500. Any that it changes by over 5%, or doesn't give, is null, as is an axis's coefficient wherever its conductivity is. So is any mass or power factor that rests on one, or itself changes by over 10%, or whose best doping isn't settled.", "The highest power factor is sought among the dopings of 10¹⁷ to 10²¹ per cm³ that give the coefficient the carriers' own sign, and leave the Fermi level within 0.5 eV of the gap. At 300, 600 and 900 K it is still rising at one of those limits.", "The remaining notes are on the crystal's structure and ground state.", "An estimate puts this formula's other structure higher. It rests on a stored DFT result in VASP's r²SCAN, shifted by a fit to the scale of our DFT code's r²SCAN. Only the shift depends on a structure that a learned potential relaxed."]}, "run_times": {"this_property": ["Our DFT code, r²SCAN+SOC single point with band energies, 2 runs (8 atoms, 98 k-points): 10 s (bands at 48 k-points) and 18 s (bands at 117 k-points) on 16 vCPUs (AMD EPYC).", "Our DFT code, r²SCAN+SOC single point with band energies (8 atoms, 98 k-points, bands at 160 k-points): 2.1 min on 4 vCPUs (Intel Xeon).", "BoltzTraP2, band interpolation and Boltzmann transport, 3 runs (8 atoms, 10 bands): from 50 s (155 irreducible k-points) to 85 s (279 irreducible k-points) on 4 vCPUs (AMD EPYC), summing to 3.1 min.", "BoltzTraP2, band interpolation and search for valleys (8 atoms, 10 bands, 125 irreducible k-points): 2 s on 4 vCPUs (Intel Xeon).", "Together these used 29 vCPU-minutes."]}}